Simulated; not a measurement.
{"formula": "Mo2CrFe3", "space_group": "R-3m", "property": "magnetocrystalline anisotropy and orbital moments", "method": {"name": "r²SCAN with spin–orbit coupling, in the projected form, by second variation, summed by tetrahedra, without the spins' canting", "program": "dft", "known_error": "On 20 ferromagnetic metals in our tests, given their measured structures and orders, it had the measured easy direction for 16 and the anisotropy constant within a factor of two for 10, but another order can reverse its sign. r²SCAN has no unique form for spins that can tilt. On 60 random magnets with small cells, in the DFT code but with smearing, older PAW data and coarser k-meshes, the spin–orbit part in its multicollinear form, which we trust less, differed from the projected form's by a median of 21%, and had the other sign for 6."}, "notes": ["In the calculated order, spins are opposed in half of the Cr–Fe pairs at 2.40 Å. The real crystal's pattern can be another.", "The anisotropy is for 0 K, and includes the dipolar energy. We haven't tested the orbital moments against measurements.", "The remaining notes are on the crystal's structure and ground state.", "r²SCAN puts the magnetic metals Cr, Fe and Co too low in energy beside many of their compounds, so one that has been made can seem unstable, most of all where that element is among its competing phases.", "r²SCAN can give a metal moments that are too large, or that the real one lacks, and can choose the wrong order."], "caution": "The crystal's structure or ground state is in some doubt; see the notes after the results.", "structure": {"cell": {"a": 4.766, "c": 11.776}, "sites": [["Mo", "6c", 0, 0, 0.3741], ["Cr", "3a", 0, 0, 0], ["Fe", "9d", 0.5, 0, 0.5]], "relaxed_in": "r²SCAN", "starting_structure": "a calculated one from the Alexandria database"}, "values": {"anisotropy_constant_MJ_per_m3": -1.34, "anisotropy_energy_meV_per_magnetic_atom": -0.16, "easy_plane_at_right_angles_to": "c", "direction_is_clear_of_the_k_point_error": true, "orbital_moments_μB": {"spins along c": {"Cr": -0.026, "Fe": 0.059}, "spins along a": {"Cr": -0.025, "Fe": 0.058}}}, "ground_state": {"method": "r²SCAN", "program": "dft", "energy_above_hull_meV_per_atom": 199, "magnetic_order": "antiferromagnetic", "kind_of_order_is_decided_in_this_method": false}, "notes_on_the_results": {"notes": ["Spin–orbit coupling is added to the collinear state by second variation. In r²SCAN the spin moments within atomic spheres are Mo ±0.14 and ±0.10; Cr ±1.42; Fe ±2.41 μB. The magnetic atoms are taken to be those of Cr and Fe.", "The spins lie in the plane at right angles to c. Along c they cost 0.161 meV per magnetic atom more, so K = −1.34 MJ/m³, to within about 0.29 from the k-points and how they are summed.", "In meV per magnetic atom, the energy along a less that along c is made of −0.133 from spin–orbit coupling in second variation with smearing, +0.070 from removing the smearing and −0.099 from the dipolar fields between the atoms (without a sample's shape). Half the change in each element's spin–orbit energy is Mo −0.162, Cr −0.044, Fe +0.071. That splits what two elements cause together equally between them, and would add up to the first part if second order were exact. The shares leave out what removing the smearing adds, so they are at best a rough guide to which element causes the anisotropy.", "Orbital moments are means over a site's atoms, projected on orthogonalised (Löwdin) atomic orbitals, in second variation, and positive where parallel to the atom's spin.", "The dipolar part is summed over the spin density of the run without spin–orbit coupling. It leaves out each atom's field on itself, taking an atom to be all the points that lie nearest to it. With touching spheres as the atoms, it would be −0.100 meV per magnetic atom, in place of −0.099.", "In its projected form, r²SCAN sees the spin density only along the direction that is being tested, so a tilt of the spins away from that direction has no exchange field. Symmetry lets the spins cant when they lie along some of these directions. The projected form leaves out the energy of that canting, which can exceed the whole anisotropy, and reverse its sign.", "The finest k-mesh has 6,912 points. The directions' energies are summed on it by tetrahedra, which have no smearing but converge more slowly with the k-mesh. The density, the spin and orbital moments and the elements' shares have a Gaussian smearing of 0.1 eV. The PAW data and the cutoff, of 561 eV, are the defaults of the DFT code.", "The remaining notes are on the crystal's structure and ground state.", "The magnetic order is undecided, since the lowest states are too close to rank with confidence.", "In its magnetic order, a distortion shifts atoms by up to 0.08 Å, which is averaged out in the structure that is given."]}, "run_times": {"this_property": ["r²SCAN single point (12 atoms, 256 k-points, spin-polarised): 61 s on 4 vCPUs (Intel Xeon).", "NumPy and SciPy, dipolar sum over the spin density: 16 s on 4 vCPUs (Intel Xeon).", "r²SCAN single point with force-theorem magnetic anisotropy, continued from the converged state, 2 runs (12 atoms, 256 k-points, spin-polarised): 18 min (2,048-point k-mesh for the non-self-consistent bands) and 48 min (6,912-point k-mesh for the non-self-consistent bands) on 4 vCPUs (Intel Xeon).", "Together these used 4.5 vCPU-hours."]}}